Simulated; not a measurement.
{"title": "A matched pair for the selective deposition of Ru: Ru(EtCp)(NC₄H₄), with no inhibitor, on Co(0001) and on SiO₂", "precursor": "Ru(EtCp)(NC₄H₄) [(ethylcyclopentadienyl)(pyrrolyl)ruthenium]", "co-reactant": "H₂ [hydrogen]", "series": ["Selective deposition: Ru(EtCp)(NC₄H₄) [(ethylcyclopentadienyl)(pyrrolyl)ruthenium], with no inhibitor, on two surfaces. The first is each member in turn, and the second is amorphous SiO₂ with 4.1 OH per nm²", "Selective deposition: each precursor, with no inhibitor, on two surfaces. The first is bare Co(0001), and the second is amorphous SiO₂ with 4.1 OH per nm²"], "method": "Plane-wave PAW DFT, on periodic slabs. Learned potentials quenched any glass and proposed the poses and paths, and r²SCAN+rVV10 refined the lowest, so it gives the structures, bond lengths and charges. The other functionals' energies are single points on those structures, with hybrids only where the slab has a gap. A lower pose or path may exist, and only a few sorts of first reaction were searched.", "known_errors": "Such calculations failed our test of whether they predict a measured selectivity. A kinetic rule, which we fixed beforehand, turned their energies into a call of growth on one surface, on the other, or with no selectivity. It was right for 22 of 50 published cases (44%), where always saying “no selectivity” is right for 25. Of the 25 selective cases it got 6 and had 3 backwards, and it called 9 of the other 25 selective. Where all the functionals agreed it was right for 19 of 38. On 24 further cases it got 11, as does that same guess. This tests the slabs, the energies and that rule together, and says nothing of any one energy's accuracy. The simpler comparisons of rates that are given here weren't tested themselves, and neither they nor the methods' agreement should be read as a forecast of whether or where a film grows. Each surface is one small, ideal patch, which is taken to stay as it is. A rate is that of the most reactive site that was found, however scarce, so a face with few such sites can seem as reactive as one with many. Steps, grain boundaries, dirt, later reactions, the precursor's decomposition in the gas and the growth of nuclei are left out, so a ratio of first steps' rates isn't a film's selectivity. This method's transition states missed our check against measurements: r²SCAN+rVV10 put 18 of 19, mostly of small molecules on silicon and metals, lower against the gas than experiments do, and was off by 0.38 eV on average (76% of their mean size, or 3.7 decades in a rate at 250 °C), and rev-vdW-DF2 by 0.30 eV (59%). A second check judged r²SCAN+rVV10's mean errors by pass marks that we fixed beforehand. Its measurements are mostly of small molecules, and its desorptions mostly of weakly bound ones, near 200 K. The 55 free-energy barriers to desorption from metals were 22% off, mostly too high, which passes, but is no better than guessing one value for all (rev-vdW-DF2 was 30% off, mostly too low, and misses). Without Au and Ag r²SCAN+rVV10's error is 32%, which would miss. The 31 on bare oxides and graphite were 18% off, which passes (rev-vdW-DF2 was 29% off, and misses). The 20 prefactors of desorption were 1.5 decades off, mostly too high, which only just passes, but is no better than guessing one value for all. The 16 free-energy barriers to a first reaction on metals were 26% off, mostly too low, which misses (rev-vdW-DF2 was 26% off, mostly too low, and misses). The 14 free-energy barriers to a layer's decomposition on metals were 51% off, mostly too high, which misses, and is no better than guessing one value for all (rev-vdW-DF2 was 50% off, and misses). The worst was four times too high, in a perfect layer that left its fragments no free site, and 3 more layers gave no value. The 10 chances that a precursor reacts at a collision were 4.2 decades off, too high in 8, which misses, and is no better than guessing one value for all (rev-vdW-DF2 was 4.0 decades off, too high in 8, and misses). About half of those references are our estimates from the dose that saturates a face, whereas the calculation is for its best site. The 12 chances that H₂ or CH₄ reacts at a collision with a metal were 1.6 decades off, too high in 12, which passes (rev-vdW-DF2 was 1.0 decades off, too high in 10, and passes). The 43 full layers' densities were 27% off, which misses. On metals the outcome was right for 42 of 43 molecules that react on heating, and 18 of 27 that leave whole, which misses. Another 5 of its slowest cases hadn't ended. No rate was checked for a precursor of Mo, Ru or Hf, on a native oxide, or for any precursor on a layer. The SiO₂ slab isn't in its lowest form. The values here count from the slab as it was prepared, unless they say otherwise.", "definitions": "Energies are electronic ones, in eV, with no zero-point term. A binding energy, a top and a reaction energy count from the surface and the molecule apart, and are negative where they lie lower. A reaction's top is its highest saddle, or what stands in for one, and its products may lie higher still. Its barrier is that top above the whole molecule's bound state, as it's given. No barrier was searched between that state and the gas or a path's start, so the desorption barrier is taken as the binding's size. A reaction's values are those of the site where its path was followed, and its product may lie lower at another. A table of the fastest reaction's rates takes each method's own fastest at each temperature. A star marks what is bound to the surface, and ·H a molecule or ligand that has taken up a hydrogen.", "rates": {"about": "Rates are by transition-state theory, from each named method's energies on r²SCAN+rVV10's structures, with a value for each temperature. The spread is the range of the methods' logarithms. rev-vdW-DF2 and optB88-vdW are close kin, so their agreement shows little. Gases are ideal, with their translation, rigid rotation, symmetry number and spin. Calculated vibrations are r²SCAN+rVV10's harmonic ones, of the whole molecule and of the surface's light atoms that it engages. A small imaginary one counts as real, and any under 50 cm⁻¹ is raised to that. Estimated vibrations come from a rule of ours, which turns a gas's rigid motions into soft vibrations and is fitted to calculated ones, so their prefactors are only typical ones. On 919 calculated states, most of them outside that fit, it misses the free energy's thermal part by 12% on average (about 13-fold in a rate at 280 °C), and by far more with bulky ligands, so it's shifted to match a like calculated state where there is one. Where H₂ meets a precursor's fragment, the estimate for a top or an added product is instead the median of the like calculated ones, which misses those by 7% on average. Every site is taken to cover 0.2 nm², to match the calculated one, to ignore its neighbours and to trap each molecule that strikes it while it's empty. Desorption follows from that by detailed balance. “At once” marks a constant over kT/h, about 10¹³ s⁻¹, where this theory fails and no spread is given. A reaction's rate is how fast an unreacted site is converted for good, if that were its only reaction. A product can fall back until its by-product leaves, or until a further step uses it up, which is assumed to take a second. Only the time that a site spends unreacted is counted, so a rate can exceed that step's. An H atom that splits off an arriving molecule on a metal is assumed not to return. The rate includes the wait for a molecule, so it can't exceed the collisions, and methods that all reach that limit may still differ on the barrier. Tunnelling, other conformers and a weakly bound molecule's free gliding are left out, so the spread isn't the whole error. These are single steps on an ideal face, and not rates of growth.", "celsius": [150, 250, 350], "pressures_Pa": {"precursor": 10, "co-reactant": 100}}, "surfaces": {"Co(0001)": {"is": "bare Co(0001)", "work_function_eV": {"r²SCAN+rVV10": 5.11}}, "SiO₂": {"is": "amorphous SiO₂ with 4.1 OH per nm²", "note": "This is one patch of 1.5 nm² of one glass, whose sites differ from each other and from other patches'. It has strained small rings, and hollows about 5 Å deep.", "slab's_band_edges_from_the_vacuum_eV": {"r²SCAN+rVV10": {"highest_filled": -8.15, "lowest_empty": -1.93}, "HSE06-D3(BJ)": {"highest_filled": -9.09, "lowest_empty": -1.75}}}}, "precursor_on_the_clean_surfaces": {"Co(0001)": {"cell": "0.84 nm², 64 atoms before the gas, 3×3 k-points and 510 eV", "doubts": ["Some of these results are doubtful; see the notes after them."], "whole_molecule": {"held_by": "3 bonds between its Ru and the face's Co, 1 bond between its N and the face's Co and 4 bonds between its C and the face's Co", "shortest_distances_Å": {"its Ru to the face's Co": 2.41, "its N to the face's Co": 1.99, "its C to the face's Co": 2.14}, "its_most_stretched_bond": "Ru–C, by 97%", "bader_charge_of_the_bound_molecule_e": -0.58, "binding_energy_eV": {"r²SCAN+rVV10": -2.86, "rev-vdW-DF2": -2.74, "optB88-vdW": -2.78, "spread": "0.12 eV (4%)"}, "vibrations": "calculated", "desorption": {"log10_prefactor_per_second_at_250_C": 17.7, "log10_rate_constant_per_second": {"r²SCAN+rVV10": [-16.0, -9.5, -5.2], "rev-vdW-DF2": [-14.6, -8.4, -4.2], "optB88-vdW": [-15.0, -8.8, -4.5], "spread": [1.4, 1.1, 1.0]}}}, "fastest_reaction_by_r²SCAN+rVV10_at_250_C": {"equation": "Ru(EtCp)(NC₄H₄) → C₁₁H₁₂NRu* + H*, by C–H scission", "doubts": ["Some of these results are doubtful; see the notes after them."], "sort": "scission of one of its C–H bonds", "lengths_at_its_top_Å": {"C–H, parting": 1.69}, "bader_charge_of_the_gas's_atoms_at_its_end_e": -1.17, "barrier_eV": {"r²SCAN+rVV10": 1.29, "rev-vdW-DF2": 1.28, "optB88-vdW": 1.33, "spread": "0.05 eV (4%)"}, "reaction_energy_eV": {"r²SCAN+rVV10": -2.18, "rev-vdW-DF2": -1.91, "optB88-vdW": -1.93, "spread": "0.27 eV (12%)"}, "vibrations": "calculated", "log10_prefactor_per_second_at_250_C": 12.9, "notes_on_the_results": {"doubts": ["By r²SCAN+rVV10 at 250 °C its H could return within a second, so its rate holds only if that H is carried off.", "On its path the molecule comes near its periodic image, so the values include that contact."]}}, "log10_rate_of_the_fastest_reaction_per_site_per_second": {"r²SCAN+rVV10": [-0.8, 1.9, 3.5], "rev-vdW-DF2": [-0.7, 1.9, 3.6], "optB88-vdW": [-1.2, 1.5, 3.3], "spread": [0.5, 0.4, 0.3]}, "other_reactions": [{"equation": "Ru(EtCp)(NC₄H₄) → Ru(EtCp)* + NC₄H₄*", "doubts": ["Some of these results are doubtful; see the notes after them."], "r²SCAN+rVV10": {"reaction_energy_eV": -2.35}, "notes_on_the_results": {"doubts": ["Its top is a constrained structure, and no saddle.", "At 250 °C its product mostly falls back.", "On its path the molecule comes near its periodic image, so the values include that contact."]}}], "notes_on_the_results": {"doubts": ["The bound molecule comes within 2.3 Å of its periodic image, so its energy includes that contact.", "The bound molecule has a bond far longer than in the gas (Ru–C, by 97%), so it's only loosely called whole. Its binding, and the barriers that count from it, are those of a molecule that has already opened or partly come apart."]}}, "SiO₂": {"cell": "1.45 nm², 101 atoms before the gas, 1×1 k-points and 540 eV", "whole_molecule": {"held_by": "2 hydrogen bonds between its N and the face's H", "shortest_distances_Å": {"its N to the face's H": 1.61}, "bader_charge_of_the_bound_molecule_e": 0.1, "binding_energy_eV": {"r²SCAN+rVV10": -1.49, "rev-vdW-DF2": -1.44, "optB88-vdW": -1.76, "HSE06-D3(BJ)": -1.63, "ωB97M-V": -1.49, "spread": "0.32 eV (21%)"}, "vibrations": "calculated", "desorption": {"log10_prefactor_per_second_at_250_C": 18.8, "log10_rate_constant_per_second": {"r²SCAN+rVV10": [2.0, 5.2, 7.4], "rev-vdW-DF2": [2.6, 5.7, 7.8], "optB88-vdW": [-1.1, 2.7, 5.3], "HSE06-D3(BJ)": [0.4, 3.9, 6.3], "ωB97M-V": [2.0, 5.3, 7.4], "spread": [3.7, 3.0, 2.5]}}}, "fastest_reaction_by_r²SCAN+rVV10_at_250_C": {"equation": "O–H* + Ru(EtCp)(NC₄H₄) → O–Ru(EtCp)* + pyrrole", "doubts": ["Its rate, and any one energy for its whole equation, let the by-product leave as the product takes its settled form, which has more bonds to the face. No barrier to that was searched for, so the rate is an upper limit."], "sort": "exchange of its NC₄H₄ with the face's O–H", "lengths_at_its_top_Å": {"O–H, parting": 1.65, "H–N, forming": 1.05, "Ru–O, forming": 2.64}, "barrier_eV": {"r²SCAN+rVV10": 1.04, "rev-vdW-DF2": 1.03, "optB88-vdW": 0.98, "HSE06-D3(BJ)": 1.23, "ωB97M-V": 1.16, "spread": "0.25 eV (24%)"}, "reaction_energy_with_the_by_product_in_the_gas_eV": {"r²SCAN+rVV10": 0.42, "rev-vdW-DF2": 0.45, "optB88-vdW": 0.11, "HSE06-D3(BJ)": 0.37, "ωB97M-V": 0.42, "spread": "0.34 eV (81%)"}, "vibrations": "calculated", "log10_prefactor_per_second_at_250_C": 12.6, "notes_on_the_results": {"doubts": ["A path with a saddle 0.73 eV lower was passed over, for its poorer product or its other stages."]}}, "log10_rate_of_the_fastest_reaction_per_site_per_second": {"r²SCAN+rVV10": [-3.6, -0.5, 0.1], "rev-vdW-DF2": [-3.3, -0.7, -0.1], "optB88-vdW": [-3.1, 1.0, 2.6], "HSE06-D3(BJ)": [-4.6, -0.4, 0.3], "ωB97M-V": [-3.5, -0.5, -0.2], "spread": [1.5, 1.7, 2.8]}, "other_reactions": [{"equation": "O–H* + Ru(EtCp)(NC₄H₄) → O–Ru(NC₄H₄)* + EtCpH", "doubts": ["Its rate, and any one energy for its whole equation, let the by-product leave as the product takes its settled form, which has more bonds to the face. No barrier to that was searched for, so the rate is an upper limit.", "Some of these results are doubtful; see the notes after them."], "r²SCAN+rVV10": {"reaction_energy_with_the_by_product_in_the_gas_eV": 1.74}, "notes_on_the_results": {"doubts": ["Another proposed path, which might be lower, came to nothing in DFT."]}}]}}, "co_reactant_on_the_clean_surface": {"Co(0001)": {"cell": "0.84 nm², 64 atoms before the gas, 3×3 k-points and 510 eV", "whole_molecule": {"held_by": "2 bonds between its H and the face's Co", "shortest_distances_Å": {"its H to the face's Co": 1.62}, "its_most_stretched_bond": "H–H, by 18%", "bader_charge_of_the_bound_molecule_e": -0.08, "binding_energy_eV": {"r²SCAN+rVV10": -0.34, "rev-vdW-DF2": -0.27, "optB88-vdW": -0.21, "spread": "0.13 eV (38%)"}, "vibrations": "calculated", "desorption": {"log10_prefactor_per_second_at_250_C": 14.1, "log10_rate_constant_per_second": {"r²SCAN+rVV10": [10.8, 11.4, 11.9], "rev-vdW-DF2": [11.6, 12.1, 12.4], "optB88-vdW": [12.4, 12.7, 12.9], "spread": [1.6, 1.3, 1.0]}}}, "fastest_reaction_by_r²SCAN+rVV10_at_250_C": {"equation": "H₂ → H* + H*", "doubts": ["Some of these results are doubtful; see the notes after them."], "sort": "scission of its H–H bond", "lengths_at_its_top_Å": {"H–H, parting": 1.14}, "bader_charge_of_the_gas's_atoms_at_its_end_e": -0.71, "barrier_eV": {"r²SCAN+rVV10": 0.06, "rev-vdW-DF2": 0.06, "optB88-vdW": 0.09, "spread": "0.03 eV"}, "top_eV": {"r²SCAN+rVV10": -0.27, "rev-vdW-DF2": -0.21, "optB88-vdW": -0.11, "spread": "0.16 eV (59%)"}, "reaction_energy_eV": {"r²SCAN+rVV10": -1.28, "rev-vdW-DF2": -0.98, "optB88-vdW": -0.89, "spread": "0.39 eV (30%)"}, "vibrations": "calculated", "notes_on_the_results": {"doubts": ["By r²SCAN+rVV10 at 250 °C its H could return within a second, so its rate holds only if that H is carried off."]}}, "log10_rate_of_the_fastest_reaction_per_site_per_second": {"r²SCAN+rVV10": [6.3, 6.2, 6.2], "rev-vdW-DF2": [6.2, 6.2, 6.1], "optB88-vdW": [6.1, 6.0, 5.9], "spread": [0.2, 0.2, 0.3]}}}, "comparison": {"about": "These are calculated steps on ideal slabs, and no forecast of whether or where a film grows, even where the methods agree. A rule that we built on such steps called 22 of 50 published cases of selective deposition rightly (44%), where always saying “no selectivity” gets 25. What follows comes from the same states as the rates above. The precursor's uptake is how often an empty site gains it for at least a second. Where the bound molecule stays that long, every collision is assumed to count, less any that a calculated saddle before that state turns back. Otherwise it's the collisions times the chance of its likeliest reaction that leaves its central atom there. It has a range where a product can fall back or carry that atom off, or where the whole molecule, if it ignored its neighbours, would fill most sites but leaves within a second, as the further step that uses that state up takes a second or no time. Where r²SCAN+rVV10 has a by-product leave within that second, its calculated exit is the further step, and gives no range.", "log10_of_the_precursor's_uptake_on_Co(0001)_over_that_on_SiO₂": {"r²SCAN+rVV10": ["0.0 to 5.6", 4.6, 4.0], "rev-vdW-DF2": ["0.0 to 5.9", 4.8, 4.2], "optB88-vdW": [0.0, "0.0 to 1.6", 1.5], "spread": [5.9, 4.8, 2.7]}, "at_250_C": "By r²SCAN+rVV10, on Co(0001) the precursor binds by 2.9 eV and stays, and is assumed to be taken up at every collision, which is an upper limit, as any barrier on its way in is left out. On Co(0001) its bound state already has a bond far longer than in the gas, and so is partly reacted. On SiO₂ the precursor is taken up by reacting (O–H* + Ru(EtCp)(NC₄H₄) → O–Ru(EtCp)* + pyrrole), at about 10^0 s⁻¹. On SiO₂ part of that reaction's way has no calculated top, so the rate may be too high. On SiO₂ that reaction may have an easier way than the one that is given, so the rate may be too low. Its calculated uptake is at least tenfold faster on Co(0001) by r²SCAN+rVV10 and rev-vdW-DF2, but left undecided between the two by optB88-vdW. It's over 1 s⁻¹ on both by optB88-vdW."}, "run_times": {"about": "Measured hours of all the calculations that this pair draws on, most of which other records share. A card is a GPU.", "programs": ["dft", "dft", "PET-MAD-S 1.6.0", "PET-OMat-S 1.0.0", "dft-python", "simple-dftd3 1.7"], "r²SCAN+rVV10": {"core_hours": 1574.49, "card_hours": 0.29}, "rev-vdW-DF2": {"core_hours": 22.61}, "optB88-vdW": {"core_hours": 22.99}, "HSE06-D3(BJ)": {"core_hours": 53.7}, "ωB97M-V": {"core_hours": 298.14, "card_hours": 0.01}, "searches, and other runs": {"core_hours": 293.23, "card_hours": 0.15}}}